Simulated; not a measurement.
{"formula": "FeSb", "space_group": "P6_3/mmc", "property": "magnetic ground state among collinear orders", "method": {"name": "r²SCAN", "program": "dft", "known_error": "On metals of V to Ni other than oxides and halides in our tests, it told rightly whether a magnet has a net moment or is an antiferromagnet in 82 of 96, made strong magnets' net moments 14% too large on average, and gave moments to 13 of 22 that have no magnetic order. Its competing phases and elements may have used one too. Put on one zero, their energies agreed within 0.13 meV per atom in nine of ten, but about one magnetic run in fifty ended in another state."}, "notes": ["The moments are spins alone, and a site's is that within a sphere whose radius is about 0.4 of its atom's shortest bond.", "The values with spin–orbit coupling rest on a further run, with no atom moved and the spins started along c. All the others leave it out.", "r²SCAN puts the magnetic metals Cr, Fe and Co too low in energy beside many of their compounds, so one that has been made can seem unstable, most of all where that element is among its competing phases.", "r²SCAN can give a metal moments that are too large, or that the real one lacks, and can choose the wrong order."], "caution": "Some of these results are doubtful; see the notes after them.", "structure": {"cell": {"a": 4.087, "c": 5.107}, "sites": [["Fe", "2a", 0, 0, 0], ["Sb", "2c", "1/3", "2/3", 0.25]], "relaxed_in": "r²SCAN", "starting_structure": "a calculated one from the Materials Project"}, "values": {"magnetic_order": "antiferromagnetic", "kind_of_order_is_decided_in_this_method": true, "net_moment_μB_per_formula_unit": 0.0, "site_moments_μB": {"Fe": [2.51, -2.51]}, "with_spin_orbit": {"sizes_of_spin_moments_μB": {"Fe": 2.51}}, "without_it_on_the_same_k_points": {"sizes_of_spin_moments_μB": {"Fe": 2.51}}, "list_of_orders_from_another_structure_or_filling": [{"order": "the ground state's order (spins opposed in none of the Fe–Fe pairs at 2.53 Å, 2/3 at 4.13 Å and 1/3 at 7.16 Å)", "energy_meV_per_magnetic_atom": -125}, {"order": "spins opposed in none of the Fe–Fe pairs at 2.53 Å, 2/3 at 4.13 Å and 2/3 at 7.16 Å", "energy_meV_per_magnetic_atom": -105}, {"order": "spins opposed in half of the Fe–Fe pairs at 2.53 Å, 2/3 at 4.13 Å and 2/3 at 7.16 Å", "energy_meV_per_magnetic_atom": -23}, {"order": "parallel spins", "energy_meV_per_magnetic_atom": 0}, {"order": "spins opposed in all of the Fe–Fe pairs at 2.53 Å, 2/3 at 4.13 Å and 2/3 at 7.16 Å", "energy_meV_per_magnetic_atom": 72}]}, "ground_state": {"method": "r²SCAN", "program": "dft", "energy_above_hull_meV_per_atom": 90}, "notes_on_the_results": {"notes": ["By their coarse meshes of k-points, the list's energies can be several meV off.", "The runs in the list of orders had another structure, spin state or filling of the orbitals than the ground state, so their energies don't measure the coupling of its spins.", "Spins are parallel out to 2.55 Å, and opposed in 2/3 of the Fe–Fe pairs at 4.09 Å and in 2/3 at 4.82 Å. The spins form (110) layers 2.0 Å apart, two up and two down.", "This is the lowest state found from eight collinear starts. The list's distances and energies, per Fe, are from rougher runs with fewer k-points, on the structure to which parallel spins first relaxed. With the two compared states relaxed and with the full k-points, this state lies 65 meV per Fe below parallel spins. The list leaves out further states, from +79 up.", "Parallel spins gain 70 meV per Fe by a distortion that changes the crystal's symmetry, to which an opposed order led, and the comparison allows for that.", "In its magnetic order, a distortion strains the crystal by up to 1.1% and shifts atoms by up to 0.04 Å, which is averaged out in the structure that is given."]}}